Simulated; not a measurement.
{"formula": "C14H24Cl2N4O10", "space_group": "P-1", "property": "effective masses", "method": {"name": "r²SCAN+rVV10 without spin–orbit coupling or phonons, as the bare bands' conductivity masses, averaged over each edge's carriers at 300 K", "program": "The DFT code and BoltzTraP2 26.3.1"}, "notes": ["A carrier's mass is the harmonic mean over directions.", "The distance to the next band is the least at one k-point, among the states within 0.1 eV of the edge.", "A density-of-states mass gives the effective density of states at 300 K, and can lie under the conductivity mass where a band isn't parabolic.", "Values are capped at 50 mₑ. A heavier mass is only rough, and the interpolation's noise can make it far too light.", "Coordinates of k are in the reciprocal axes of the conventional cell.", "The remaining notes are on the crystal's structure and ground state.", "In a crystal of molecules, the gap in r²SCAN+rVV10 was typically 35 to 45% narrower than by G₀W₀ in our tests."], "values": {"electron_mass_mₑ": 12, "electron_masses_by_direction_mₑ": {"at 2° from a": 4.7, "at 10° from b": 49, "at 10° from the normal to the ab plane": "over 50"}, "electron_density_of_states_mass_mₑ": 12, "effective_density_of_conduction_states_at_300_K_per_cm3": 1e+21, "conduction_bottom_at": "zone-boundary point k = (0, 0.5, 0)", "distance_to_the_next_conduction_band_eV": 0.0, "hole_mass_mₑ": 45, "hole_masses_by_direction_mₑ": {"at 18° from [101]": 34, "at 13° from b": 38, "at 7° from [10−1]": "over 50"}, "hole_density_of_states_mass_mₑ": 14, "effective_density_of_valence_states_at_300_K_per_cm3": 1.3e+21, "valence_top_at": "zone-boundary point k = (0, 0, 0.5)", "distance_to_the_next_valence_band_eV": 0.06}, "structure": {"cell": {"a": 7.619, "b": 8.233, "c": 8.966, "alpha": 112.52, "beta": 105.98, "gamma": 94.65}, "sites": [["C", "2i", 0.0346, 0.4457, 0.229], ["C", "2i", 0.0765, 0.7485, 0.071], ["C", "2i", 0.1062, 0.236, 0.9417], ["C", "2i", 0.1134, 0.6409, 0.9245], ["C", "2i", 0.2133, 0.4246, 0.2295], ["C", "2i", 0.3083, 0.6183, 0.9318], ["C", "2i", 0.4404, 0.9384, 0.0201], ["H", "2i", -0.0133, 0.4695, 0.6533], ["H", "2i", 0.0601, 0.8482, 0.5964], ["H", "2i", 0.1401, 0.1529, 0.8302], ["H", "2i", 0.1871, 0.8182, 0.1934], ["H", "2i", 0.2488, 0.8748, 0.5678], ["H", "2i", 0.332, 0.4906, 0.3462], ["H", "2i", 0.3076, 0.486, 0.8389], ["H", "2i", 0.3072, 0.9777, 0.0204], ["H", "2i", 0.3254, 0.7452, 0.7714], ["H", "2i", 0.3927, 0.6391, 0.0599], ["H", "2i", 0.4633, 0.2827, 0.1153], ["H", "2i", 0.5106, 0.9407, 0.1447], ["O", "2i", 0.1669, 0.0728, 0.438], ["O", "2i", 0.1834, 0.82, 0.6206], ["O", "2i", 0.2924, 0.386, 0.5651], ["O", "2i", 0.4297, 0.1849, 0.3851], ["O", "2i", 0.4603, 0.1927, 0.658], ["N", "2i", 0.2488, 0.322, 0.0887], ["N", "2i", 0.404, 0.7514, 0.8887], ["Cl", "2i", 0.3387, 0.21, 0.5114]], "relaxed_in": "r²SCAN+rVV10", "starting_structure": "a measured one from the Crystallography Open Database"}, "ground_state": {"method": "r²SCAN+rVV10", "program": "dft", "energy_above_hull_meV_per_atom": 491, "magnetic_order": "none"}, "notes_on_the_results": {"notes": ["Electrons, whose edge lies at the zone-boundary point k = (0, 0.5, 0): 4.65 mₑ at 2° from a, 48.9 at 10° from b and 96 at 10° from the normal to the ab plane, with a harmonic mean of 12.2. Their density-of-states mass, with all bands and valleys, is 11.8 mₑ. At the edge's own wavevector, the next band lies 0.05 eV higher. Among the states within 0.1 eV of the edge, that vertical distance falls to zero.", "Holes, whose edge lies at the zone-boundary point k = (0, 0, 0.5): 34.3 mₑ at 18° from [101], 38.0 at 13° from b and 94 at 7° from [10−1], with a harmonic mean of 45.4. Their density-of-states mass, with all bands and valleys, is 13.8 mₑ. At the edge's own wavevector, the next band lies 0.24 eV lower. Among the states within 0.1 eV of the edge, that vertical distance falls to about 0.06 eV.", "The remaining notes are on the crystal's structure and ground state.", "Its volume ends 6% smaller than in the measured structure from which it began. The calculation leaves out thermal and zero-point expansion."], "on_the_method": {"known_error": "We have no test on crystals of molecules or on bands as narrow as its electrons' and holes', whose masses depend strongly on the functional, and whose real carriers often hop as small polarons."}}, "run_times": {"this_property": ["r²SCAN+rVV10 single point with band energies, 5 runs (54 atoms, 3×3×3 k-mesh): from 10 s (bands at 1 k-point) to 42 s (bands at 320 k-points) on 16 vCPUs (AMD EPYC), summing to 2.3 min.", "BoltzTraP2, band interpolation and Boltzmann transport (54 atoms, 11 bands, 330 irreducible k-points): 5 s on 4 vCPUs (AMD EPYC).", "Together these used 37 vCPU-minutes."]}}